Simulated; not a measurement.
{"material": "amorphous SiO₂/largely crystalline HfO₂ with an oxide layer of 50% Ta and 50% Y, at 3.6×10¹⁴ cations/cm²", "family": "thinner and thicker dipole layers between amorphous silica and largely crystalline hafnia", "design": {"dopant": "Y", "codopant": "Ta", "share": 50, "cations": 4}, "added_cations_1e14_per_cm2": {"Ta": 1.81, "Y": 1.81}, "method": "Learned potentials made this structure. NEP89 quenched the two films, and PET-MAD relaxed them, and then, with every mass set to 25 u, melted the middle of the stack at 5000 K, held it at 3200 K for 4.5 ps, cooled it to 1400 K in 9 ps and then to 100 K, and relaxed it. r²SCAN at 500 eV (PAW, Γ point, dipole correction) then relaxed it for up to 12 steps, towards 0.12 eV/Å. Atoms tagged 0 stayed where the potentials put them, and those tagged 2 moved as one body. The undoped stacks' and crystalline oxides' values were calculated beforehand in the DFT code, with the same PAW files. A threshold shift is the vacuum step of a blank, which is the same stack with a layer of HfO₂, less this stack's. The blank's layer has as many cations as this one. What HSE06 adds to the blank is taken from a blank with eight. No cell was tested for whether bonds still join the silica to the hafnia.", "check_against_measurements": "At this dose the method failed its check. With La, Al and Y, mean shifts from the blank were 0.165 V off, where predicting no shift gives 0.166, though the three came out in the measured order. From the stack with no layer, which wasn't the check's zero, they were 0.05 V off. The measured values were interpolated or scaled from other doses, and the other elements and quantities are unchecked at this one. Measured with Ta alone, in other stacks: about +0.1 V from a cap of unknown dose (Sato et al., VLSI Symposium 2008). Measured with Y alone, in other stacks: −0.14 V for 0.1 nm of its oxide, and −0.22 V for 0.7 nm (Zheng et al., IEEE Transactions on Electron Devices, 2022).", "limits": "There is no silicon channel, gate metal or fixed charge, and the layer was put at the interface by hand. The potentials have no explicit long-range electrostatics. PET-MAD's energies favour large dipoles more than r²SCAN's do, so it probably exaggerates differences between layers. The slab's free faces can set its gap. The melt's height is fixed by an assumed volume for each oxide, which the added thickness mostly repeats.", "note": "This is one small glass. Its step scatters from glass to glass by 0.6 to 1.2 V, depending on the layer, so only the mean of many is a prediction. A state's shares are as the DFT code divides it among the atoms, and another division would give other shares.", "zero_of_the_shifts": "The blank only adds HfO₂ to HfO₂, which should shift nothing, yet its vacuum step lies 0.21 ± 0.05 V from that of the stack with no layer, for an unknown cause. So the zero of these shifts is unsure by about that much, and those from the blank were mostly more negative than the measured ones. This layer's mean shift is negative from the blank and positive from the stack with no layer, so the calculation doesn't show which way it moves a threshold.", "threshold_shift_of_all_cells_V": {"mean": -0.13, "standard_error": 0.082, "cells": 127, "mean_from_the_stack_with_no_layer": 0.084}, "r2SCAN": {"vacuum_step_hafnia_less_silica_eV": -1.549, "slab_gap_eV": 3.994, "highest_filled_state_shares": {"O": 0.94, "Si": 0.04, "Hf": 0.0, "Y": 0.02, "Ta": 0.0}, "lowest_empty_state_shares": {"O": 0.4, "Si": 0.02, "Hf": 0.06, "Y": 0.01, "Ta": 0.51}, "threshold_shift_V": -0.326, "largest_force_left_eV_per_angstrom": 0.063, "dopants": {"Ta": {"effective_coordination_number": 4.99, "oxygen_bond_angstrom": 1.944, "share_of_its_oxygens_on_Si": 0.33, "share_of_its_oxygens_on_Hf": 0.56}, "Y": {"effective_coordination_number": 4.42, "oxygen_bond_angstrom": 2.223, "share_of_its_oxygens_on_Si": 0.75, "share_of_its_oxygens_on_Hf": 0.38}}, "Si_O_Si_bridges": 43, "oxygens_on_one_Si": 9, "O_O_bonds": 0}, "structure_from_the_learned_potentials": {"cell_angstrom": [10.5, 10.5, 28.0], "elements": "O Si Si Si O O O Si O O O Si Si O Si O Si Si Si O Si O O Si O O O Si Si O O O O O Si O O Si O O Si O O O O Si O O Si O O O O Si O Si O O O Si Si O O Si O O O O O O O O Hf O O Hf O O O O Hf O O Hf Hf O Hf O O O Hf O Hf O O O O O Hf O Hf O O O Hf O O Hf O O Hf Hf O O Hf O O O O Hf Hf O O O O Hf O Hf O O Hf O O O Hf O O O Hf O Hf O O Hf O O Y O O Ta O O Y Ta O O", "tags": "111000111110010001101110010110011100010110000011001010110000011100100001212122111212211222111112212121112212111121222211221111222212112222221121111111111111", "positions_angstrom": [[5.239, 2.329, 12.424], [4.556, 3.697, 11.75], [6.403, 7.359, 9.348], [1.159, 3.825, 6.19], [6.919, 7.622, 6.205], [6.469, 1.469, 6.427], [10.217, 4.222, 10.158], [9.82, 4.352, 11.721], [8.398, 8.766, 13.711], [0.453, 5.03, 12.622], [9.968, 0.281, 12.99], [8.874, 3.632, 6.515], [10.361, 4.846, 8.69], [7.29, 0.716, 13.397], [3.841, 4.795, 5.994], [1.033, 4.197, 7.776], [7.846, 0.888, 7.104], [7.291, 0.622, 10.248], [4.593, 9.66, 10.183], [4.77, 3.497, 5.594], [6.991, 5.754, 11.791], [10.091, 0.995, 10.414], [1.758, 7.897, 12.52], [8.081, 8.376, 7.089], [1.217, 0.791, 8.426], [8.453, 5.131, 12.005], [1.856, 8.238, 7.607], [8.344, 10.117, 12.83], [0.572, 10.432, 9.63], [8.982, 2.022, 6.808], [10.392, 9.069, 9.059], [5.848, 4.667, 11.782], [8.026, 9.979, 11.233], [5.84, 8.62, 15.065], [2.26, 1.358, 7.324], [3.602, 4.779, 7.593], [3.718, 9.927, 8.817], [10.495, 1.589, 11.872], [2.317, 4.683, 5.401], [7.42, 2.003, 11.124], [6.826, 2.119, 12.663], [7.567, 8.204, 8.649], [1.594, 2.268, 6.175], [10.159, 4.002, 5.564], [4.715, 6.122, 5.672], [6.066, 3.047, 6.478], [3.413, 4.148, 12.741], [5.708, 0.316, 10.209], [0.318, 7.854, 8.083], [0.245, 6.421, 8.856], [1.51, 9.932, 10.818], [8.157, 9.908, 6.548], [1.441, 2.073, 12.202], [4.162, 3.597, 8.535], [9.544, 2.836, 12.289], [0.782, 0.019, 14.275], [7.372, 3.883, 5.953], [3.384, 2.216, 8.136], [7.768, 0.681, 8.69], [3.17, 9.232, 7.441], [5.41, 7.195, 6.682], [4.114, 3.7, 10.155], [7.142, 6.37, 10.33], [2.305, 9.331, 12.102], [5.585, 6.609, 8.197], [2.811, 0.039, 6.547], [3.826, 9.564, 11.59], [9.612, 7.793, 6.962], [8.996, 4.578, 7.838], [4.389, 8.449, 6.75], [5.712, 3.369, 8.05], [7.506, 7.602, 16.669], [4.22, 0.092, 22.17], [1.24, 5.377, 15.119], [5.692, 0.093, 20.785], [3.24, 0.056, 18.504], [2.928, 8.849, 22.542], [8.213, 7.091, 20.591], [7.103, 0.19, 17.019], [4.378, 8.868, 18.694], [0.676, 1.649, 17.124], [8.216, 3.592, 20.592], [7.095, 8.832, 18.893], [4.22, 3.592, 22.173], [6.804, 5.345, 21.077], [4.874, 7.035, 17.105], [0.708, 5.439, 17.077], [5.688, 7.093, 20.783], [0.121, 1.842, 22.593], [0.121, 8.843, 22.596], [5.748, 1.79, 17.391], [9.611, 5.311, 18.578], [8.484, 3.658, 18.439], [8.821, 5.986, 14.56], [4.267, 5.244, 18.774], [2.967, 0.093, 20.584], [5.368, 8.841, 22.598], [1.81, 5.315, 18.868], [9.472, 3.592, 22.173], [7.104, 3.502, 16.816], [1.554, 5.346, 21.071], [1.811, 1.785, 18.911], [9.488, 3.972, 16.338], [9.882, 0.037, 16.985], [1.558, 1.844, 21.07], [0.436, 7.095, 20.78], [1.916, 0.037, 16.992], [6.808, 1.842, 21.078], [4.628, 0.165, 16.92], [0.468, 9.118, 15.023], [5.831, 8.944, 17.188], [8.56, 7.157, 18.4], [5.692, 3.593, 20.786], [7.056, 5.385, 18.767], [1.556, 8.845, 21.069], [0.441, 0.094, 20.78], [0.119, 5.344, 22.596], [5.366, 5.344, 22.599], [1.988, 7.17, 17.004], [3.097, 3.536, 18.475], [9.47, 7.093, 22.173], [8.218, 0.086, 20.592], [10.005, 7.114, 16.86], [9.643, 8.822, 18.734], [9.611, 2.013, 18.446], [8.492, 0.1, 18.452], [2.965, 3.595, 20.589], [9.475, 0.09, 22.172], [8.179, 5.345, 22.546], [8.181, 1.845, 22.548], [0.606, 8.839, 17.227], [2.925, 5.348, 22.542], [1.842, 8.856, 18.946], [6.499, 5.557, 15.384], [6.806, 8.843, 21.076], [2.961, 7.102, 20.587], [0.44, 3.595, 20.78], [2.929, 1.845, 22.542], [4.217, 7.094, 22.171], [5.369, 1.842, 22.599], [3.294, 7.104, 18.502], [7.404, 3.21, 13.802], [8.179, 8.842, 22.549], [5.646, 5.2, 17.306], [4.557, 3.492, 16.92], [4.345, 1.832, 18.826], [1.73, 3.576, 13.804], [6.661, 6.821, 12.954], [0.776, 1.482, 14.995], [7.185, 7.489, 14.666], [1.666, 3.478, 16.973], [2.104, 10.318, 13.393], [0.442, 6.932, 13.917], [8.026, 4.383, 15.15], [7.08, 1.918, 18.945], [5.346, 8.241, 10.14]]}, "structure_after_r2SCAN": {"cell_angstrom": [10.5, 10.5, 28.0], "elements": "O Si Si Si O O O Si O O O Si Si O Si O Si Si Si O Si O O Si O O O Si Si O O O O O Si O O Si O O Si O O O O Si O O Si O O O O Si O Si O O O Si Si O O Si O O O O O O O O Hf O O Hf O O O O Hf O O Hf Hf O Hf O O O Hf O Hf O O O O O Hf O Hf O O O Hf O O Hf O O Hf Hf O O Hf O O O O Hf Hf O O O O Hf O Hf O O Hf O O O Hf O O O Hf O Hf O O Hf O O Y O O Ta O O Y Ta O O", "tags": "111000111110010001101110010110011100010110000011001010110000011100100001212122111212211222111112212121112212111121222211221111222212112222221121111111111111", "positions_angstrom": [[5.19, 2.314, 12.378], [4.514, 3.699, 11.737], [6.405, 7.359, 9.334], [1.159, 3.825, 6.19], [6.919, 7.622, 6.205], [6.469, 1.469, 6.427], [10.183, 4.207, 10.139], [9.772, 4.381, 11.686], [8.432, 8.789, 13.597], [0.399, 5.111, 12.54], [9.967, 0.342, 12.892], [8.874, 3.632, 6.515], [10.361, 4.846, 8.69], [7.284, 0.732, 13.325], [3.841, 4.795, 5.994], [1.033, 4.197, 7.776], [7.846, 0.888, 7.104], [7.272, 0.647, 10.22], [4.603, 9.663, 10.17], [4.77, 3.497, 5.594], [6.942, 5.752, 11.708], [10.07, 1.045, 10.353], [1.738, 7.976, 12.465], [8.081, 8.376, 7.089], [1.217, 0.791, 8.426], [8.387, 5.118, 11.996], [1.856, 8.238, 7.607], [8.358, 10.16, 12.755], [0.549, 10.451, 9.613], [8.982, 2.022, 6.808], [10.392, 9.069, 9.059], [5.809, 4.664, 11.768], [8.036, 10.007, 11.17], [5.799, 8.773, 14.832], [2.26, 1.358, 7.324], [3.602, 4.779, 7.593], [3.718, 9.927, 8.817], [10.495, 1.662, 11.791], [2.317, 4.683, 5.401], [7.394, 2.04, 11.072], [6.782, 2.125, 12.597], [7.567, 8.204, 8.649], [1.594, 2.268, 6.175], [10.159, 4.002, 5.564], [4.715, 6.122, 5.672], [6.066, 3.047, 6.478], [3.403, 4.183, 12.749], [5.696, 0.336, 10.191], [0.318, 7.854, 8.083], [0.245, 6.421, 8.856], [1.503, 10.008, 10.802], [8.157, 9.908, 6.548], [1.432, 2.173, 12.111], [4.162, 3.597, 8.535], [9.524, 2.87, 12.27], [0.76, 0.138, 14.158], [7.372, 3.883, 5.953], [3.384, 2.216, 8.136], [7.768, 0.681, 8.69], [3.17, 9.232, 7.441], [5.41, 7.195, 6.682], [4.076, 3.713, 10.148], [7.144, 6.294, 10.232], [2.31, 9.402, 12.069], [5.585, 6.609, 8.197], [2.811, 0.039, 6.547], [3.833, 9.585, 11.574], [9.612, 7.793, 6.962], [8.996, 4.578, 7.838], [4.389, 8.449, 6.75], [5.712, 3.369, 8.05], [7.389, 7.707, 16.484], [4.121, 0.26, 21.934], [1.167, 5.544, 14.963], [5.594, 0.261, 20.549], [3.143, 0.227, 18.264], [2.829, 9.018, 22.306], [8.114, 7.26, 20.355], [7.003, 0.355, 16.782], [4.288, 9.04, 18.444], [0.553, 1.832, 16.932], [8.117, 3.76, 20.356], [6.992, 9.0, 18.655], [4.122, 3.761, 21.937], [6.706, 5.514, 20.84], [4.759, 7.199, 16.854], [0.62, 5.607, 16.883], [5.589, 7.262, 20.547], [0.022, 2.01, 22.357], [0.022, 9.012, 22.359], [5.64, 1.955, 17.156], [9.504, 5.455, 18.349], [8.383, 3.806, 18.241], [8.746, 6.106, 14.435], [4.172, 5.413, 18.54], [2.868, 0.262, 20.348], [5.269, 9.01, 22.362], [1.716, 5.466, 18.645], [9.374, 3.76, 21.937], [7.018, 3.688, 16.62], [1.455, 5.515, 20.835], [1.715, 1.962, 18.684], [9.436, 4.028, 16.125], [9.773, 0.211, 16.77], [1.459, 2.013, 20.834], [0.338, 7.264, 20.544], [1.803, 0.215, 16.78], [6.709, 2.011, 20.842], [4.526, 0.336, 16.682], [0.408, 9.243, 14.886], [5.732, 9.108, 16.94], [8.463, 7.312, 18.191], [5.594, 3.762, 20.55], [6.951, 5.551, 18.555], [1.458, 9.013, 20.832], [0.343, 0.263, 20.543], [0.02, 5.512, 22.359], [5.267, 5.512, 22.363], [1.887, 7.336, 16.799], [3.014, 3.703, 18.237], [9.371, 7.262, 21.936], [8.12, 0.255, 20.356], [9.911, 7.273, 16.663], [9.535, 8.99, 18.521], [9.506, 2.166, 18.268], [8.379, 0.262, 18.222], [2.866, 3.763, 20.352], [9.376, 0.259, 21.936], [8.08, 5.514, 22.31], [8.082, 2.013, 22.311], [0.501, 9.003, 17.034], [2.826, 5.517, 22.306], [1.759, 9.029, 18.722], [6.418, 5.674, 15.158], [6.707, 9.012, 20.84], [2.862, 7.271, 20.35], [0.341, 3.764, 20.544], [2.83, 2.014, 22.305], [4.118, 7.263, 21.935], [5.27, 2.011, 22.362], [3.208, 7.278, 18.268], [7.329, 3.229, 13.706], [8.08, 9.011, 22.313], [5.553, 5.378, 17.079], [4.469, 3.667, 16.686], [4.25, 2.003, 18.591], [1.67, 3.688, 13.763], [6.605, 6.92, 12.764], [0.707, 1.622, 14.824], [7.105, 7.569, 14.484], [1.605, 3.63, 16.724], [2.116, 10.417, 13.337], [0.327, 7.067, 13.772], [7.962, 4.475, 14.973], [6.969, 2.079, 18.709], [5.376, 8.251, 10.149]]}, "run_times": ["melt and quench of 2 cells with the learned potential PET-MAD, 64 runs (156 atoms): 2,221 to 5,518 s each on 4 vCPUs (AMD EPYC, Intel Xeon).", "r²SCAN relaxation, 127 runs (156 atoms): 96 to 543 s each on 16 vCPUs (AMD EPYC, Intel Xeon).", "HSE06 single point, 4 runs (156 atoms): 345 to 803 s each on 16 vCPUs (AMD EPYC, Intel Xeon)."]}